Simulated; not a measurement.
{"formula": "Tl4CdI6", "space_group": "P4/mnc", "property": "relaxed structure and ground state", "method": {"name": "HSEsol", "program": "dft", "in_general": "The crystal is relaxed with density functional theory in a plane-wave PAW code, using HSEsol, a hybrid of PBEsol with a quarter of exact exchange at short range, with spin. DFT starts from a learned potential's guess (PET-MAD or PET-OMat) where that lies near the starting structure, and from the starting structure too where the guess goes far. A few collinear magnetic orders are tried wherever a moment survives, and the relaxation keeps the starting symmetry unless such an order lowers it. All this is at 0 K, for perfectly ordered crystals, without zero-point energy, spin–orbit coupling, a Hubbard U or long-range dispersion forces. Here r²SCAN relaxes each crystal first and searches its magnetic orders. HSEsol then relaxes it again on a coarser k-mesh, and its energy is corrected to the usual mesh by the change that r²SCAN shows between the two. In HSE06, where we tested it, that leaves an error of about 2 meV per atom in an insulator, and up to 20 in a metal. Where both functionals give a crystal no moments and a gap of over 0.15 eV, and r²SCAN shows that the coarser mesh displaces its structure, that is corrected in the same way.", "caveats": ["Spin–orbit coupling, which is left out, may narrow this gap. In our tests on 202 insulators with thallium, pooled over methods from PBE and r²SCAN to hybrids and G₀W₀, it took 0.15 eV off the gap in the median, and up to 1.0.", "HSEsol keeps HSE06's screening length, which HSE06's authors chose partly by its agreement with 13 solids' measured band gaps, and this crystal may have been among them."]}, "values": {"volume_Å3_per_atom": 36.3, "density_g_per_cm3": 7.03, "formation_energy_eV_per_atom": -0.688, "band_gap_eV": 2.5, "least_direct_gap_eV": 2.5, "magnetic_order": "none"}, "structure": {"cell": {"a": 9.095, "c": 9.654}, "sites": [["Tl", "8g", 0.15, 0.65, 0.25], ["Cd", "2a", 0, 0, 0], ["I", "4e", 0, 0, 0.2931], ["I", "8h", 0.1374, 0.3098, 0]], "relaxed_in": "HSEsol", "starting_structure": "a measured one from the Crystallography Open Database", "before_relaxation": {"space_group": "P4/mnc", "cell": {"a": 9.229, "c": 9.605}, "sites": [["Tl", "8g", 0.1466, 0.6466, 0.25], ["Cd", "2a", 0, 0, 0], ["I", "4e", 0, 0, 0.289], ["I", "8h", 0.1411, 0.3157, 0]]}}, "measured": ["Measured at an unlisted temperature: a = 9.229 Å and c = 9.605 Å (Wang et al., Crystal Growth & Design, 2014; COD 4510234). The relaxed volume is 2.4% smaller. In the measured cell, the relaxed fractional coordinates put every atom within 0.07 Å of its measured place."], "notes_on_the_results": {"notes": ["Relaxed Tl₄CdI₆: space group P4/mnc, 22 atoms in the primitive cell, 36.30 Å³ per atom, 7.03 g/cm³", "Neighbours: Tl has 8 I at 3.42 to 3.93 Å and 1 Tl at 3.86 Å. Cd has 6 I (2 at 2.83 and 4 at 3.08 Å) [CdI₆ octahedron]. I1 has 1 Cd at 2.83 Å and 4 Tl at 3.49 Å. I2 has 1 Cd at 3.08 Å and 6 Tl (2 at 3.42, 2 at 3.58 and 2 at 3.93 Å).", "Formation energy: −0.688 eV per atom, from hcp Tl (space group P6_3/mmc), hcp Cd (space group P6_3/mmc) and solid I₂ (space group Cmce).", "Magnetism: no moments.", "r²SCAN had relaxed the crystal to 38.57 Å³ per atom.", "Band gap (HSEsol): 2.50 eV, direct, at Γ. Spin–orbit coupling, which is left out, may narrow this gap. In our tests on 202 insulators with thallium, pooled over methods from PBE and r²SCAN to hybrids and G₀W₀, it took 0.15 eV off the gap in the median, and up to 1.0. On this structure r²SCAN's gap is 2.37 eV, and direct."]}, "run_times": {"this_calculation": ["r²SCAN single point, 3 runs (22 atoms): from 10 s (8 k-points) to 75 s (3×3×3 k-mesh, spin-polarised) on 4 vCPUs, summing to 1.8 min.", "r²SCAN relaxation, 2 runs (22 atoms): 13 s (3×3×3 k-mesh, 6 steps) and 18 s (54 k-points, 2 steps) on 16 vCPUs (AMD EPYC).", "HSEsol relaxation (22 atoms, 8 k-points, 6 steps): 16 min on 32 vCPUs (Intel Xeon).", "r²SCAN single point with band energies (22 atoms, 3×3×3 k-mesh, bands at 52 k-points): 18 s on 16 vCPUs (AMD EPYC).", "r²SCAN single point with band energies (22 atoms, 3×3×3 k-mesh, bands at 5 k-points): 17 s on 4 vCPUs (AMD EPYC).", "HSEsol single point (22 atoms, 3×3×3 k-mesh): 80 s on 32 vCPUs (AMD EPYC).", "Together these used 9.3 vCPU-hours."]}}